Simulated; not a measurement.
{"formula": "Rb2CeCuCl8", "space_group": "P-1", "property": "magnetic ground state among collinear orders", "method": {"name": "r²SCAN+U+rVV10 (U = 3 eV on Cu)", "program": "dft", "known_error": "It can choose the wrong order, or give one to a crystal that really has none, and on three antiferromagnets of divalent Cu in our tests, r²SCAN with a U made the strongest coupling 1.3 to 1.9 times the measured one."}, "notes": ["The moments are spins alone, and a site's is that within a sphere whose radius is about 0.4 of its atom's shortest bond.", "A label such as Cl1 counts that element's sites, in the structure's order.", "In our tests on five chlorides and bromides, the gap in r²SCAN with a U was up to 1.5 eV too narrow."], "caution": "Some of these results are doubtful; see the notes after them.", "structure": {"cell": {"a": 6.727, "b": 7.486, "c": 8.028, "alpha": 75.82, "beta": 72.17, "gamma": 73.27}, "sites": [["Rb", "2i", 0.3901, 0.3609, 0.3251], ["Ce", "1a", 0, 0, 0], ["Cu", "1b", 0, 0, 0.5], ["Cl", "2i", 0.1419, 0.6921, 0.5527], ["Cl", "2i", 0.2374, 0.0268, 0.205], ["Cl", "2i", 0.1849, 0.6434, 0.015], ["Cl", "2i", 0.2775, 0.0735, 0.6974]], "relaxed_in": "r²SCAN+U+rVV10 (U = 3 eV on Cu)", "starting_structure": "a calculated one from the Alexandria database"}, "values": {"magnetic_order": "antiferromagnetic", "kind_of_order_is_decided_in_this_method": true, "net_moment_μB_per_formula_unit": 0.0, "site_moments_μB": {"Cu": [0.6, -0.6], "Cl1": [0.07, -0.07], "Cl2": [0.08, -0.08]}, "list_of_orders": [{"order": "the ground state's order (spins opposed in all of the Cu–Cu pairs at 6.73 Å, none at 7.49 Å and none at 8.03 Å)", "energy_meV_per_magnetic_atom": -1.0}, {"order": "spins opposed in all of the Cu–Cu pairs at 6.73 Å, all at 7.49 Å and none at 8.03 Å", "energy_meV_per_magnetic_atom": -0.9}, {"order": "spins opposed in none of the Cu–Cu pairs at 6.73 Å, none at 7.49 Å and all at 8.03 Å", "energy_meV_per_magnetic_atom": -0.9}, {"order": "spins opposed in none of the Cu–Cu pairs at 6.73 Å, all at 7.49 Å and all at 8.03 Å", "energy_meV_per_magnetic_atom": -0.9}, {"order": "parallel spins", "energy_meV_per_magnetic_atom": 0}]}, "ground_state": {"method": "r²SCAN+U+rVV10", "program": "dft", "energy_above_hull_meV_per_atom": 62}, "notes_on_the_results": {"notes": ["By their coarse meshes of k-points, the list's energies can be several meV off.", "Spins are opposed in all of the Cu–Cu pairs at 6.73 Å and in none at 7.49 Å. The spins form alternating (100) layers, 6.2 Å apart. With its spins parallel, the net moment is 1.00 μB per formula unit, which counts the spin outside the spheres too.", "This is the lowest state found from 13 collinear starts. The list's distances and energies, per Cu, are from rougher runs with fewer k-points, on the structure relaxed from parallel spins. With the full k-points, and relaxed only where that promised a gain, this state lies 1.0 meV per Cu below parallel spins. Relaxing this order promised next to no gain, so its structure is the one to which the parallel start relaxed. The list leaves out further states, from 0.0 up.", "The electrons with a U may settle in several states, and this is the lowest that a search found in this cell."]}}